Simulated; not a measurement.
{"formula": "BaAgF4", "space_group": "I4/mcm", "property": "effective masses", "method": {"name": "r²SCAN without spin–orbit coupling or phonons, as the bare bands' conductivity masses, averaged over each edge's carriers at 300 K", "program": "The DFT code and BoltzTraP2 26.3.1", "known_error": "We have no test on magnets or on bands as narrow as its electrons' and holes', whose masses depend strongly on the functional, and whose real carriers often hop as small polarons."}, "notes": ["A carrier's mass is the harmonic mean over directions.", "The distance to the next band is the least at one k-point, among the states within 0.1 eV of the edge.", "Spin–orbit coupling splits a degenerate valence top, and can make the holes' density-of-states mass lighter.", "The moments are held in their order, which a real crystal may have lost at 300 K. Another order, even of nearly the same energy, can halve or double a heavy mass.", "Values are capped at 50 mₑ. A heavier mass is only rough, and the interpolation's noise can make it far too light.", "The remaining notes are on the crystal's structure and ground state.", "r²SCAN can choose the wrong magnetic order, or give one to a crystal that really has none."], "caution": "Some of these results are doubtful; see the notes after them.", "values": {"electron_mass_mₑ": 33, "electron_masses_by_direction_mₑ": {"in the ab plane": 25, "along c": "over 50"}, "electron_density_of_states_mass_mₑ": 18, "effective_density_of_conduction_states_at_300_K_per_cm3": 1.9e+21, "distance_to_the_next_conduction_band_of_its_spin_eV": 0.0, "hole_mass_mₑ": 24, "hole_masses_by_direction_mₑ": {"in the ab plane": 16, "along c": "over 50"}, "hole_density_of_states_mass_mₑ": 18, "effective_density_of_valence_states_at_300_K_per_cm3": 2e+21, "distance_to_the_next_valence_band_of_its_spin_eV": 0.0}, "structure": {"cell": {"a": 6.078, "c": 11.474}, "sites": [["Ag", "4d", 0, 0.5, 0], ["Ba", "4a", 0, 0, 0.25], ["F", "16l", 0.1766, 0.6766, 0.125]], "relaxed_in": "r²SCAN", "starting_structure": "a calculated one, made by putting other elements into a structure from the Materials Project or the Crystallography Open Database and relaxing it with the learned potential PET-OMat"}, "ground_state": {"method": "r²SCAN", "program": "dft", "energy_above_hull_meV_per_atom": 0, "magnetic_order": "antiferromagnetic"}, "notes_on_the_results": {"notes": ["Electrons: 25.2 mₑ in the ab plane and 91 along c, with a harmonic mean of 33.2. Their density-of-states mass, with all bands and valleys, is 17.6 mₑ. Two bands of one spin meet at the edge.", "Holes: 16.1 mₑ in the ab plane and 900 along c, with a harmonic mean of 24.0. Their density-of-states mass, with all bands and valleys, is 18.4 mₑ. Two bands of one spin meet at the edge.", "The gap of these bands, 1.33 eV, is well under HSE06's, 3.08, so their edges may be other states than the real ones, or have other shapes.", "The magnetic cell is twice as large as the crystal's primitive cell. That folds the bands, so the next band can be the same one, brought from another wavevector.", "The remaining notes are on the crystal's structure and ground state.", "Without a U, the gap in r²SCAN of a compound with moments on an open d shell can be several times too narrow."]}, "run_times": {"this_property": ["r²SCAN single point with band energies, 4 runs (24 atoms, 100 k-points, spin-polarised): from 15 s (bands at 24 k-points) to 83 s (bands at 320 k-points) on 16 vCPUs (AMD EPYC), summing to 3.0 min.", "BoltzTraP2, band interpolation and Boltzmann transport (24 atoms, 8 bands, 30 irreducible k-points): 3 s on 4 vCPUs (AMD EPYC).", "Together these used 49 vCPU-minutes."]}}